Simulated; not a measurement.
{"formula": "La2SeF4", "space_group": "P4_2/mnm", "property": "orbital make-up of the electronic states", "method": {"name": "r²SCAN, with Löwdin's projections of the states", "program": "our DFT code", "known_error": "In our tests on 61 crystals, our DFT code and VASP agreed within 0.05 eV on a centre and 1 point on a share nine times in ten, but another choice of orbitals often changes a share by 10 to 60% of itself, and typically moves a centre by 0.1 eV, or by 0.3 for an early metal's d and 0.7 for a metal's p."}, "notes": ["Our DFT code projects the states on free atoms' orbitals, made orthogonal by Löwdin's method, and our own script averages over energy, so counts and shares are approximate.", "A shell's centre is the mean energy of the middle 80% of its filled states, over all its element's atoms, and its marks are the means around their 10% and 90% points. Its count includes its share of the bonds, so a formally empty shell has one too.", "What a shell has below the lowest energy that is counted, as in the 2s bands of N, O and F, is left out, so its count can be short.", "Energies are from the valence-band top, and states are counted down to −12 eV. A shell may have gaps between its marks, so its centre is a mean and needn't be a level. Weight in a distant band can pull a mark far out, and the centre too.", "The shares of the highest filled and the lowest empty state are means over any states that are degenerate with them. Those within 0.3 eV can differ, since a flatter band nearby can outweigh that state.", "The rest of the states lies in shells that aren't named, such as most elements' outer s, or in no orbital, as between the atoms. Most metals' empty p shells aren't projected on, so their neighbours' counts and shares take in part of that weight.", "The d shell of La is wide enough to take in part of the neighbours' states, so its weight in the filled states can be too high.", "The f shell of La is empty in the free atom, so its count is mixed in from other states, and its weight in the filled states depends much on the projection.", "r²SCAN puts the empty f levels of La too low, so their share of the lowest empty states can be too high.", "These states are calculated without spin–orbit coupling, which would split Se 4p.", "The remaining notes are on the crystal's structure and ground state.", "The gap of a halide in r²SCAN is typically 25 to 35% too narrow, by our tests."], "values": {"filled_shells": {"La 5d": {"electrons_per_atom": 1.1, "centre_eV": -3.56, "lower_mark_eV": -7.3, "upper_mark_eV": -0.7}, "La 4f": {"electrons_per_atom": 0.2, "centre_eV": -2.75, "lower_mark_eV": -4.7, "upper_mark_eV": -0.4}, "Se 4p": {"electrons_per_atom": 4.6, "centre_eV": -0.87, "lower_mark_eV": -1.9, "upper_mark_eV": -0.3}, "F 2p": {"electrons_per_atom": 5.5, "centre_eV": -4.0, "lower_mark_eV": -4.9, "upper_mark_eV": -3.0}}, "shares_within_0.3_eV_of_the_valence_band_top_percent": {"Se 4p": 79, "La 5d": 10, "F 2p": 6, "La 4f": 4, "the rest": 2}, "shares_within_0.3_eV_of_the_conduction_band_bottom_percent": {"La 4f": 81, "La 5d": 15, "F 2p": 1, "the rest": 2}, "shares_of_the_highest_filled_state_percent": {"Se 4p": 86, "La 4f": 7, "La 5d": 5, "the rest": 1}, "shares_of_the_lowest_empty_state_percent": {"La 4f": 57, "La 5d": 35, "F 2p": 2, "the rest": 5}}, "structure": {"cell": {"a": 7.636, "c": 4.001}, "sites": [["La", "4f", 0.279, 0.279, 0], ["Se", "2a", 0, 0, 0], ["F", "8i", 0.1693, 0.5889, 0]], "relaxed_in": "r²SCAN", "starting_structure": "a calculated one from the Alexandria database"}, "ground_state": {"method": "r²SCAN", "program": "our DFT code", "energy_above_hull_meV_per_atom": 43, "magnetic_order": "none"}, "notes_on_the_results": {"notes": ["The remaining notes are on the crystal's structure and ground state.", "The crystal lies 43 meV per atom above another structure of this formula, one built by analogy with a form of Ce₂SeF₄, in space group R-3m."]}, "run_times": {"this_property": ["Our DFT code, r²SCAN single point with density of states (14 atoms, 96 k-points, 896-point k-mesh for the density of states): 18 s on 16 vCPUs (AMD EPYC)."]}}